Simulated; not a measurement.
{"formula": "SrSb2F12", "space_group": "P-1", "property": "point defect", "of": {"defect": "F vacancy", "site": ["F", "2i", 0.4425, 0.7946, 0.0872]}, "method": {"name": "HSE06 supercell at one k-point, with the atoms held where r²SCAN+rVV10 left them after a search in PBEsol, and corrected for its size", "program": "VASP 6.6.1, with our DFT code for the band gap and the permittivities, and pydefect 0.10.1 for the correction", "known_error": "Seven anion vacancies' levels were 0.5 eV from measured ones on average."}, "notes": ["VASP then ran HSE06 on three of the defect's structures and on the perfect cell, with the atoms held. Those are the states that were stable in r²SCAN or might become so, and the hybrid hasn't tested any other charge. The valence-band top is the perfect cell's highest level, moved by r²SCAN's step from its k-point to the true top, and the gap of 7.2 eV is HSE06's by our DFT code. These values leave out spin–orbit coupling, which hardly changes the ground state's gap.", "The remaining notes are on the crystal's structure and ground state.", "The gap of a halide in r²SCAN+rVV10 is typically 25 to 35% too narrow, by our tests."], "caution": "Some of these results are doubtful; see the notes after them.", "structure": {"cell": {"a": 4.785, "b": 4.815, "c": 8.762, "alpha": 100.92, "beta": 91.37, "gamma": 97.77}, "sites": [["Sr", "1a", 0, 0, 0], ["Sb", "2i", 0.4113, 0.3062, 0.7246], ["F", "2i", 0.1704, 0.9541, 0.717], ["F", "2i", 0.1295, 0.4531, 0.8615], ["F", "2i", 0.2404, 0.4049, 0.555], ["F", "2i", 0.3559, 0.3358, 0.2115], ["F", "2i", 0.3041, 0.8594, 0.3832], ["F", "2i", 0.4425, 0.7946, 0.0872]], "relaxed_in": "r²SCAN+rVV10", "starting_structure": "a guess, made by putting other elements into another crystal's structure, and relaxing or resizing it with learned potentials"}, "values": {"host_band_gap_eV": 7.24, "stable_charges": [1, -1], "further_charges_may_be_stable": true, "transition_levels": [{"charges": "+1/-1", "above_valence_band_eV": 5.23, "below_conduction_band_eV": 2.01}]}, "ground_state": {"method": "r²SCAN+rVV10", "program": "our DFT code", "energy_above_hull_meV_per_atom": 0, "magnetic_order": "none"}, "notes_on_the_results": {"notes": ["Charges from +1 to −1 were calculated, in a supercell of 60 atoms whose images lie 9.6 Å apart. There, at one mean-value k-point, away from Γ, VASP relaxed seven defect structures with PBEsol, and then, with r²SCAN+rVV10, the best at each charge that the defect held. A relaxation stops, often at its first step in the second functional, once it is predicted to gain under 4 meV more in the first or 8 meV in the second, and that gain is counted. One that runs out of steps may have up to 50 meV left. The size correction (after Kumagai and Oba) uses a static permittivity of 5.1 to 7.5 by axis. Of three sites it is on the one that is lowest at a charge of +1, by 0.05 and 0.50 eV in PBEsol. Its other charges were started only there, and on another site its levels may differ. Of the six sites that F has, only three were calculated.", "As the Fermi level rises through the gap, the defect's charge seems to go from +1 to −1. (+1/−1) lies 5.23 eV above the valence-band top and 2.01 eV below the conduction-band bottom. It takes more than one electron at once, but there the charge 0 lies 0.01 eV higher, so near that a negative U isn't shown.", "Counting from the valence-band top, the study from r²SCAN+rVV10's energies, in the same gap, has (+1/0) at 5.12 eV; (0/−1) at 5.16 eV.", "At a charge of +1, its nearest Sb (at first 1.95 Å away) moves about 0.35 Å outwards. At a charge of −1, its nearest Sb (at first 1.95 Å away) moves about 0.45 Å inwards.", "The study in r²SCAN has these doubts, which the hybrid hasn't tested. A separate search, for the crystal's doping limits, found this defect lower, with a formation energy at the valence-band top of 5.89 eV at a charge of −1, though perhaps on another site. So a stable charge or a level may be missing or wrong here.", "HSE06 often makes so wide a gap too narrow, by a few tenths of an eV or, in the widest, by over 2 eV, so levels may lie further from one edge or both than is given, and one just inside the true gap may be missed.", "The remaining notes are on the crystal's structure and ground state.", "The crystal's relaxation moved far from the starting structure."]}, "run_times": {"this_property": ["Our DFT code, r²SCAN single point (15 atoms, 48 k-points): 12 s on 4 vCPUs (AMD EPYC).", "Our DFT code, r²SCAN single point (15 atoms, 216 k-points): 10 s on 16 vCPUs (AMD EPYC).", "Our DFT code, r²SCAN single point with band energies (15 atoms, 48 k-points, bands at 175 k-points): 14 s on 16 vCPUs (AMD EPYC).", "Our DFT code, r²SCAN single point with band energies (15 atoms, 48 k-points, bands at 15 k-points): 13 s on 4 vCPUs (AMD EPYC).", "Our DFT code, HSE06 single point with band energies (15 atoms, 32 k-points, bands at 3 k-points): 63 s on 16 vCPUs (AMD EPYC).", "Our DFT code, r²SCAN single point with band energies (15 atoms, 96 k-points, bands at 4 k-points): 14 s on 4 vCPUs (AMD EPYC).", "Our DFT code, r²SCAN DFPT Γ-point phonons, permittivity and Born charges with their ground state (15 atoms, 48 k-points, further k-points of its own for the field's response): 33 s on 16 vCPUs (Intel Xeon).", "pydefect, finite-size charge corrections, 8 runs: 2 to 3 s each on 4 vCPUs, summing to 17 s.", "Its runs, timed or not, include those on the perfect crystal, and the semilocal search for the defect's structures."]}}